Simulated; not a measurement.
{"formula": "PdSeBr2", "space_group": "P-1", "property": "refractive index and optical absorption", "method": {"name": "r²SCAN+rVV10 by independent particles, moved to HSE06's gap, without excitons, local fields, phonons or spin–orbit coupling", "program": "dft", "known_error": "In our tests on 54 crystals with direct gaps over 1.2 eV, it missed the refractive index measured below the gap by 3% on average, while Abbe numbers were about a quarter too high, and absorption near the edge was often only half the measured."}, "notes": ["Local fields would lower the index and the absorption most for light polarised perpendicular to its layers. In our tests on four layered semiconductors, that index less the one within the layers was 0.2 to 0.6 too high, so a large birefringence may be half the real one, and a small one many times too small or of the wrong sign.", "The onsets share the error of HSE06's gap. In our tests on nine compounds of Pd, Pt or Ir without moments, none an oxide, fluoride or chloride, HSE06 missed the measured gap by 0.3 eV on average, either way.", "Coordinates of k are in the reciprocal axes of the conventional cell."], "caution": "Some of these results are doubtful; see the notes after them.", "values": {"refractive_index_at_long_wavelengths": 2.96, "electronic_permittivity": 8.73, "refractive_index_at_589_nm": 4.01, "refractive_index_at_589_nm_by_polarisation": {"at 34° from b": 3.61, "at 44° from a": 3.8, "at 53° from a": 4.57}, "birefringence_at_long_wavelengths": 0.559, "birefringence_at_589_nm": 0.961, "abbe_number": null, "onset_of_direct_absorption_at_1_per_μm_eV": 1.99, "onset_above_band_gap_eV": 0.18, "onset_of_direct_absorption_at_10_per_μm_eV": 2.19, "direct_absorption_at_589_nm_per_μm": 5.2, "efficiency_of_an_ideal_solar_cell_0.5_μm_thick_by_direct_absorption_percent": 21.0}, "structure": {"cell": {"a": 4.019, "b": 6.687, "c": 8.222, "alpha": 69.68, "beta": 80.46, "gamma": 81.23}, "sites": [["Pd", "2i", 0.2401, 0.2447, -0.002], ["Se", "2i", 0.3447, 0.0034, 0.8313], ["Br", "2i", 0.1385, 0.467, 0.199], ["Br", "2i", 0.3225, 0.7965, 0.4277]], "relaxed_in": "r²SCAN+rVV10", "starting_structure": "a calculated one, made by putting other elements into a structure from the Materials Project or the Crystallography Open Database and relaxing it with the learned potential PET-OMat"}, "ground_state": {"method": "r²SCAN+rVV10", "program": "dft", "energy_above_hull_meV_per_atom": 8, "magnetic_order": "none"}, "notes_on_the_results": {"notes": ["Every transition is moved up by 0.72 eV, which makes the least direct gap 1.91 eV, as in HSE06. The band gap in HSE06 is 1.81 eV, and without phonons nothing is absorbed between the two.", "The transition across r²SCAN+rVV10's least direct gap, at a point near k = (−0.47, 0.08, 0.1), is weak: its Kane energy 2|p|²/m is 0.05 eV, as a mean over polarisations. The first transition at that point whose mean Kane energy is 1 eV or more lies 0.93 eV higher.", "Some polarisation reaches 1 per μm at 1.97 eV, and at 2.05 eV all of them do, a spread of 0.08 eV. The first polarisation lies at 49° from c and the last at 43° from b, 86° apart.", "Up to 9 eV, the mean ε₂, smoothed by 0.1 eV, has a peak of 16 at 3.1 eV.", "Light of 589 nm lies above the direct gap, so the index there is the real part of a complex one, which we haven't tested and which can change fast with the wavelength. The mean index rises by 0.2738 from 656 to 486 nm, for an Abbe number of 11.0, which doesn't count, since the crystal absorbs at or near those wavelengths.", "Sunlight (AM1.5G) offers 19.4 mA/cm² above the band gap of 1.81 eV, of which a film 500 nm thick on a mirror, with no reflection at its front, absorbs 15.1 by direct transitions. With only the radiative loss of a perfect absorber with that gap, a film's efficiency would be 21.0%.", "The remaining notes are on the crystal's structure and ground state.", "In our tests on compounds of Rh, Ir, Pd, Pt or Au with oxygen or a halogen, so narrow a gap in r²SCAN+rVV10 was typically 45 to 65% narrower than HSE06's, which may itself be too wide."]}, "run_times": {"this_property": ["HSE06 single point with band energies (8 atoms, 84 k-points, bands at 12 k-points): 23 s on 16 vCPUs (AMD EPYC).", "r²SCAN+rVV10 single point with independent-particle optics (8 atoms, 96 k-points, 48-point k-mesh for the optics, 96 bands, k·p interpolation between the k-points): 40 s on 4 vCPUs (AMD EPYC).", "r²SCAN+rVV10 single point with independent-particle optics (8 atoms, 96 k-points, 1 k-point for the optics, 23 empty bands): 28 s on 4 vCPUs (AMD EPYC).", "Together these used 11 vCPU-minutes."]}}